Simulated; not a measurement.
{"formula": "MnRh6Zn5", "space_group": "Cmmm", "property": "Bader charges", "method": {"name": "r²SCAN, with Bader's analysis of the density", "program": "our DFT code", "known_error": "In our tests on over 100 crystals, our DFT code's and VASP's mean charges of an element differed by 0.01 e in the median, and by about 0.3 e at most, in perchlorates, where our DFT code's match a calculation with all the electrons."}, "notes": ["A Bader charge is not an oxidation state: in a salt it's usually smaller, and in an alloy it also counts how the atoms share the space.", "Our own script averages the atoms' charges, and gives any maximum of the density on a bond between two like atoms of a non-metal or metalloid to those atoms.", "Electrons between the atoms, as in an electride, count as an atom's unless the density has a maximum there.", "The remaining notes are on the crystal's structure and ground state.", "r²SCAN can give a metal moments that are too large, or that the real one lacks, and can choose the wrong order."], "values": {"mean_charges_e": {"Mn": 0.88, "Rh": -0.52, "Zn": 0.45}, "mean_basin_volumes_Å3": {"Mn": 9.9, "Rh": 16.3, "Zn": 10.5}}, "structure": {"cell": {"a": 4.23, "b": 12.673, "c": 5.976}, "sites": [["Mn", "2a", 0, 0, 0], ["Rh", "4l", 0, 0.5, 0.251], ["Rh", "8n", 0, 0.1664, 0.25], ["Zn", "2d", 0, 0, 0.5], ["Zn", "4i", 0, 0.334, 0], ["Zn", "4j", 0, 0.3334, 0.5]], "relaxed_in": "r²SCAN", "starting_structure": "a calculated one from the Alexandria database"}, "ground_state": {"method": "r²SCAN", "program": "our DFT code", "energy_above_hull_meV_per_atom": 0, "magnetic_order": "antiferromagnetic"}, "run_times": {"this_property": ["Our DFT code, r²SCAN single point with Bader charges (24 atoms, 288 k-points, spin-polarised): 72 s on 16 vCPUs (AMD EPYC)."]}}